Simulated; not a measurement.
{"formula": "CuScO2", "space_group": "P6_3/mmc", "property": "electronic permittivity and Born charges", "method": {"name": "HSE06 perturbation theory, with the ions held, on the structure from r²SCAN", "program": "dft", "known_error": "In our tests of HSE06 on 19 crystals without moments, the electronic permittivity was typically 2% from the measured one, and at worst 35% too low."}, "notes": ["The indices and the reflectance, at normal incidence, hold well below the gap and above the vibrations, and the polarisability is by Clausius and Mossotti's relation. A single permittivity is a mean over directions, and the single index and the reflectance follow from the mean electronic permittivity. The principal indices are listed lowest first, and the birefringence is their spread.", "Tensors have x along a and y in the plane of a and b, and a Born tensor is that of the atom at its site's listed position, with a row for each direction of the field.", "The structure's stability wasn't tested in HSE06.", "The remaining notes are on the crystal's structure and ground state.", "r²SCAN binds monovalent Cu in oxides too weakly against divalent Cu and the metal, by about 0.1 eV for each Cu atom in our test against measurement. So it makes Cu₂O unstable against CuO and Cu, though the real one is stable.", "r²SCAN puts Cu's and Ag's filled d levels too high, so such a compound's gap is typically 0.8 to 1.5 eV too narrow, and can close."], "values": {"electronic_permittivity": 4.65, "refractive_index": 2.16, "principal_refractive_indices": [2.039, 2.214, 2.214], "birefringence": 0.175, "reflectance_below_the_gap": 0.134, "electronic_polarisability_Å3_per_formula_unit": 6.67, "electronic_permittivity_tensor": [[4.9, 0, 0], [0, 4.9, 0], [0, 0, 4.16]], "born_charges_e": [{"site": "Cu", "mean": 0.67, "tensor": [[0.35, 0, 0], [0, 0.35, 0], [0, 0, 1.32]]}, {"site": "Sc", "mean": 3.81, "tensor": [[4.18, 0, 0], [0, 4.18, 0], [0, 0, 3.08]]}, {"site": "O", "mean": -2.24, "tensor": [[-2.26, 0, 0], [0, -2.26, 0], [0, 0, -2.2]]}]}, "structure": {"cell": {"a": 3.216, "c": 11.351}, "sites": [["Cu", "2c", "1/3", "2/3", 0.25], ["Sc", "2a", 0, 0, 0], ["O", "4f", "1/3", "2/3", 0.0895]], "relaxed_in": "r²SCAN", "starting_structure": "a measured one from the Crystallography Open Database"}, "ground_state": {"method": "r²SCAN", "program": "dft", "energy_above_hull_meV_per_atom": 12, "magnetic_order": "none"}, "run_times": {"this_property": ["HSE06 single point (8 atoms, 72 k-points): 19 s on 16 vCPUs (AMD EPYC).", "HSE06 DFPT permittivity and Born charges with their ground state (8 atoms, 72 k-points, 72-point k-mesh for the field's response in a reduced basis, 32-point k-mesh for the exact exchange in that response): 13 min on 16 vCPUs (AMD EPYC).", "Together these used 3.4 vCPU-hours."]}}